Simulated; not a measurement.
{"step": "Si3H8* + Br* → SiH3SiH2SiH2* + HBr*", "face": "tetragonal WSi₂(112)", "about": "Part of a network of reactions for the thermal atomic layer deposition of WSi2 on itself. The slab was cut from the crystal at rev-vdW-DF2's lattice (a = 3.226, c = 7.858 Å), and is 8.4 Å thick, with its lowest 57% of atoms held and Si outermost. In rev-vdW-DF2 it had the lowest surface energy of 19 endings of 9 low-index faces that aren't polar, each in its smallest cell, at chemical potentials midway between those of the film's equilibria with its two neighbouring solids. In rev-vdW-DF2's tests of this slab with Cl, CO and an adatom, a finer k-mesh than the energies' moved an energy of adsorption by up to 0.005 eV (0.3%), a wider cell (where the site was the same) by 0.04 eV (2.4%), and more held layers by 0.09 eV (5.5%), where the percentages are of those energies' mean size. Its outer atoms shift off their symmetric places, in patterns that lie within 0.02 eV a cell of one another. The film is taken to be this form of the crystal, though it may grow in another, or be amorphous.", "method": "Plane-wave PAW DFT in our DFT code. rev-vdW-DF2 made the structures and vibrations, from starts that learned potentials proposed, and r²SCAN+rVV10, optB88-vdW and RPBE are single points on those structures. optB88-vdW is close kin to rev-vdW-DF2, so their agreement shows little, and RPBE has no dispersion, so it binds large fragments too weakly. A star marks what is adsorbed. Each fragment is alone in its cell on a clean face, where a film that grows is crowded and rough. Energies are electronic, with no zero-point energy unless they say so. The slab is W24Si60, with its lowest 48 atoms held, in a cell of 1.24 nm² by 27.5 Å, with a dipole correction. Its k-mesh is 2×2 shifted for structures and 3×3 for energies, which are extrapolated from a Gaussian smearing of 0.2 eV. Each energy had a search for lower electronic states. rev-vdW-DF2's also tested for a magnet, and the other methods have spin only where it found one. Wavenumbers are with the slab held still, so by the reduced mass the stretch of a bond to one of its atoms is too low, by up to about half where that atom is much the lighter. Reactants and products are each at their lowest found, and apart, from runs that aren't among those timed here. For a metal complex that any cycle doses, a whole silane, H2, O2, O3 and N2O, that is only among the forms in which it lands from the gas. Atoms count as bonded within 1.22 times the sum of their covalent radii plus 0.1 Å, and hollows of different stacking aren't told apart.", "search": "The learned potential PET-MAD began 18 scans and 40 guesses with the bonds half made, and refined the lowest, which it also tried at 24 other places. Another learned potential climbed from 32 copies of the lowest tops. DFT tried 4 of the lowest paths, and a lower one may exist. Moves between sites and conformers are taken to be faster than the step. One calculator jumped between all these structures, which is the likely cause of any warning on its trajectory's energy.", "known_errors": ["Against 15 barriers of small molecules on Ru, Rh, Ir and NiAl, derived from measurements (three are those of functionals that match molecular beams, one of them RPBE), the mean absolute error was 0.41 eV (46% of the mean size) in rev-vdW-DF2, 0.50 (55%) in r²SCAN+rVV10, 0.35 (39%) in optB88-vdW and 0.16 (18%) in RPBE. On average rev-vdW-DF2 put the 7 from the gas 0.56 eV (77%) too low, the 5 splittings on the surface 0.29 eV (31%) too low and the 3 recombinations 0.28 eV (22%) too high. In rev-vdW-DF2, 29 differences between them of over 0.2 eV (0.87 on average) were 58% off, and 86% had the right sign. So rev-vdW-DF2 missed our pass mark (0.2 eV and 25%, with differences under 50% off and 85% right in sign). RPBE met it. Trends between faces are barely tested. No measured case had a halogen, a precursor or a large ligand, or was on Mo or a silicide.", "A random 162 steps were searched again on PET-MAD alone, about three times as hard and from another seed. In rev-vdW-DF2 its top was over 0.1 eV lower (about 14% of a typical barrier) in 24, and that much higher in 11. Only 10 of the lower ones were converged saddles that lead to the products, and those were at most 0.5 eV lower.", "As a test of the program alone, VASP made r²SCAN+rVV10 single points on the same structures for 1099 steps of smaller fragments without spin. Its barriers differed from our DFT code's by a mean 0.004 eV (0.6% of their mean size), and by at most 0.03."], "outcome": "The top is a saddle that was converged on DFT's forces, with a negative curvature along its mode. DFT relaxations from its two sides gave the structures before and after it. Those could stop at 0.05 eV/Å, so either may be a shelf and no true minimum.", "top_above_the_reactants_eV": {"rev-vdW-DF2": 1.3, "r²SCAN+rVV10": 1.36, "optB88-vdW": 1.39, "RPBE": 1.56, "range": "0.26 eV, 19% of their mean size (0.09 eV without RPBE)"}, "reaction_energy_eV": {"rev-vdW-DF2": 0.61, "r²SCAN+rVV10": 0.65, "optB88-vdW": 0.67, "RPBE": 0.65, "range": "0.06 eV, 9% of their mean size (0.06 eV without RPBE)", "signs": "agree"}, "rates": {"about": "By transition-state theory, at kT/h over the highest in free energy of the top and the two sides, with no tunnelling, diffusion or count of equivalent paths. Where two fragments meet, a constant is per site, and is to be multiplied by both coverages. The adsorbate's atoms vibrate harmonically on a rigid slab, with imaginary modes and those under 50 cm⁻¹ raised to that, which understates the entropy of what is loosely bound.", "°C": [200, 300, 400], "forward": {"rev-vdW-DF2_zero_point_change_to_the_top_eV": -0.1, "rev-vdW-DF2_prefactor_over_the_top_at_300_°C_per_s": "7.8e+11", "log10_rate_constant_per_s": {"rev-vdW-DF2": [-0.9, 1.3, 2.9], "r²SCAN+rVV10": [-1.6, 0.8, 2.5], "optB88-vdW": [-1.9, 0.6, 2.3], "RPBE": [-3.7, -0.9, 1.0], "range": [2.8, 2.2, 1.9], "range_without_RPBE": [1.0, 0.7, 0.6]}}, "backward": {"rev-vdW-DF2_zero_point_change_to_the_top_eV": -0.06, "rev-vdW-DF2_prefactor_over_the_top_at_300_°C_per_s": "1.4e+12", "log10_rate_constant_per_s": {"rev-vdW-DF2": [5.4, 6.6, 7.4], "r²SCAN+rVV10": [5.2, 6.4, 7.2], "optB88-vdW": [5.1, 6.3, 7.2], "RPBE": [3.1, 4.7, 5.8], "range": [2.3, 1.9, 1.6], "range_without_RPBE": [0.3, 0.3, 0.2]}}}, "in_rev-vdW-DF2": {"apart": {"Si3H8*": "no bond to the slab", "Br*": "Br to 1 Si", "HBr*": "no bond to the slab", "SiH3SiH2SiH2*": "Si to 1 Si"}, "along_the_path": {"before": {"eV_against_the_top_on_the_structures_mesh": -0.64, "parting_Si1–H3_Å": 1.5, "forming_H3–Br12_Å": 3.76, "bonded": "Br to 1 Si"}, "top": {"eV_against_the_top_on_the_structures_mesh": 0.0, "parting_Si1–H3_Å": 1.8, "forming_H3–Br12_Å": 1.86, "bonded": "Si to 1 Si; Br to 1 Si"}, "after": {"eV_against_the_top_on_the_structures_mesh": -0.67, "parting_Si1–H3_Å": 3.98, "forming_H3–Br12_Å": 1.48, "bonded": "Si to 1 Si"}}, "at_the_top": {"bonds_to_the_slab_Å": {"Si1–Si(s)": [2.52], "Br12–Si(s)": [2.87]}, "own_bonds_Å": {"Si1–H2": 1.51, "Si1–H3": 1.8, "Si1–H4": 1.5, "Si1–Si5": 2.35, "Si5–H6": 1.5, "Si5–H7": 1.5, "Si5–Si8": 2.35, "Si8–H9": 1.49, "Si8–H10": 1.49, "Si8–H11": 1.5, "H3–Br12": 1.86}, "bader_charge_e": -0.37, "bader_charges_e": {"Si1": 1.38, "Si5": 1.29, "Si8": 2.01, "Br12": -0.43}, "work_function_eV": {"clean": 4.63, "with_it": 4.73}, "largest_move_of_a_slab_atom_Å": 0.11, "wavenumbers_cm-1": "629i 28 38 45 55 60 81 93 120 158 180 238 320 367 389 451 477 481 538 624 657 671 738 836 872 881 901 912 1013 2053 2069 2120 2124 2127 2153 2172", "structure_Å": "Si1 0.00 0.00 2.41; H2 1.30 -0.56 1.88; H3 -1.68 0.23 1.79; H4 -0.56 -1.01 3.37; Si5 0.47 2.10 3.37; H6 0.90 1.81 4.78; H7 1.67 2.63 2.64; Si8 -1.21 3.73 3.36; H9 -1.93 3.76 2.05; H10 -2.18 3.51 4.47; H11 -0.54 5.06 3.56; Br12 -3.35 0.71 2.46; Si(s) -0.81 0.10 0.03; Si(s) -3.46 0.92 -0.40"}}, "notes": ["Si3H8* is taken as it lands from the gas, with no full bond from its Si to the slab. A form with one may be much lower, and may be the one in which it lands on another face."], "run_times": ["a search for a fragment's poses with the learned potential PET-MAD (95 atoms): 637 s on 16 vCPUs (AMD EPYC).", "a search for a step's saddles with the learned potential PET-MAD (96 atoms): 1,923 s on 16 vCPUs (Intel Xeon).", "rev-vdW-DF2 search for a saddle and its ends in our DFT code, with the learned potential PET-MAD choosing the steps, 2 runs (96 atoms): 554 to 987 s each on 16 vCPUs (AMD EPYC).", "rev-vdW-DF2 relaxation of a slab in our DFT code (84 atoms): 26 s on 16 vCPUs (AMD EPYC).", "rev-vdW-DF2 single point on a slab in our DFT code, with a search for lower electronic states, 3 runs (84 to 96 atoms): 15 to 298 s each on 16 vCPUs (AMD EPYC).", "r²SCAN+rVV10 single point on a slab in our DFT code, with a search for lower electronic states, 2 runs (84 to 96 atoms): 90 to 213 s each on 16 vCPUs (AMD EPYC, Intel Xeon).", "optB88-vdW single point on a slab in our DFT code, with a search for lower electronic states, 2 runs (84 to 96 atoms): 30 to 57 s each on 16 vCPUs (AMD EPYC, Intel Xeon).", "RPBE single point on a slab in our DFT code, with a search for lower electronic states, 2 runs (84 to 96 atoms): 39 to 40 s each on 16 vCPUs (AMD EPYC, Intel Xeon).", "searches for saddles and their ends with a learned potential, and not DFT (96 atoms): 7 s on one shared H100.", "rev-vdW-DF2 force constants of an adsorbate by finite differences in our DFT code, 2 runs (96 atoms): 432 to 491 s each on 16 vCPUs (AMD EPYC)."]}